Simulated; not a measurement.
{"step": "Si–H + H′₂ → Si–H′ + HH′", "site": "a dangling bond on Si, backed by two Si and one Ge", "place": "0.8 Å into the Si₀.₅Ge₀.₅ from interface 2, strained Si₀.₅Ge₀.₅(001) under SiO₂", "stack": "SiO₂ on strained Si₀.₅Ge₀.₅(001)", "series": ["a molecule that takes the H off one passivated site (at H110, a dangling bond on Si, backed by two Si and one Ge) in a stack of SiO₂ on strained Si₀.₅Ge₀.₅(001), by the molecule", "the step X–H + H′₂ → X–H′ + HH′ (X is the site's own atom), at the dangling bonds in a stack of SiO₂ on strained Si₀.₅Ge₀.₅(001)", "X–H + H′₂ → X–H′ + HH′ (X is the site's own atom), at the dangling bond that H110 leaves in a stack of SiO₂ on Si(001) (model 3), and in stacks of the same bonding, by the channel's share of Ge"], "model": "The clean cell has 208 atoms and is 10.9 × 10.9 Å in the plane. It repeats 18 Å of Si₀.₅Ge₀.₅ and 12 Å of amorphous SiO₂, with no vacuum. In the plane the Si₀.₅Ge₀.₅ has r²SCAN's lattice constant of Si (a = 5.444 Å). The alloy is ordered, but its atoms that bond to the film's anions are all Si, and so are those that bear H. Its band edges are those of a 16-atom cell, which in r²SCAN lay within 0.06 eV (about 10% of the gap) of the mean of six random 64-atom ones. The film is one small, fully bonded network of about 2.2 g/cm³, which stands in for the glass. The channel's atoms with one, two and three bonds to O number 2, 5 and 2 at interface 1, and 2, 5 and 0 at interface 2. The cell has the bonds of a model of SiO₂ on Si(001). That is one of 48 networks that were annealed by switching bonds under a model of springs, with six H atoms on chosen sorts of site. The learned potential PET-MAD relaxed the lowest, and r²SCAN chose among eight for a low energy, a clean gap, a small field in the channel and a usual density. The cell was aged until 47 anneals and pushes with PET-MAD proposed nothing that r²SCAN put 0.01 eV lower. r²SCAN then relaxed its atoms and its period. A real interface has many local structures, and this is only one. The disorder of so small a cell leaves a built-in field of about 0.5 V/nm in the film, in HSE06, which shifts its levels with depth.", "method": "Plane-wave PAW DFT in our DFT code, with waves that fade out about a cutoff of 510 eV and end at 561, the one k-point (¼, ¼, ¼) and 0.01 eV of Gaussian smearing. A model of springs sketched routes for this step, with its possible partners and the sides from which they meet. A learned potential followed those, and proposed 2 routes. The meta-GGA r²SCAN took a single point at each one's top, and relaxed the ends of the lowest 1, with all atoms free in a fixed lattice. It ran a climbing-image nudged elastic band of five inner images on 1 of them. The screened hybrid HSE06 then relaxed that route's ends and band again. The values in the double range-separated hybrid HISS are single points on HSE06's structures. The values in r²SCAN+rVV10 and the GGA RPBE are single points on r²SCAN's structures. The periodic images of each stage's fitted dipole are removed by this study's own model of layered dielectrics. Every functional's start, top and end were solved with a search for lower electronic states. This is one step at one site of one model, and another mechanism can be lower. The energies have no vibrations, tunnelling or temperature.", "known_errors": "Against 10 measured activation energies of H₂'s reaction with dangling bonds and of the H's loss, with zero-point terms, HSE06 was 0.35 eV off on average (16% of their size). That missed our marks, but beat predicting no change between like cases. The others' mean misses were: HISS 0.36 eV (17%), r²SCAN 0.39 eV (18%). At the Si and Ge of a channel, its barriers counted from H₂ in the gas were on average 0.33 eV too low (21%), and its energies to free an H atom 0.48 eV too high (18%). Some of the measured barriers count from H₂ dissolved in the oxide, which could move that first error by 0.1 eV (6%) either way. Those are all in Si, SiGe, SiC or SiO₂, and no other material's, passivant's or step's energy was checked. In 162 cases drawn at random, a wider search from another seed found a top over 0.1 eV lower in r²SCAN for 11, by up to 1.05 eV (65% of its barrier). In 124 cases, VASP's r²SCAN barrier on the same structures differed by 0.01 eV on average (0.9%).", "conventions": "The reaction energy is the end's less the start's. Each is this route's own local minimum, with the reactants or the products side by side, and their lowest form can lie well under it. Atoms keep their numbers in the clean stack, but for added ones and the site's own H, which follow those, and z runs across the layers. Each near atom is given in one periodic image, so a bond may cross the cell's edge. An IAO charge is an atom's charge in our DFT code's intrinsic atomic orbitals.", "bonds_in_HSE06": {"broken": ["Si7–H209", "H210–H211"], "formed": ["Si7–H210", "H209–H211"]}, "barrier_eV": {"HSE06": 2.37, "HISS": 2.55, "r²SCAN": 2.34, "r²SCAN+rVV10": 2.33, "RPBE": 2.25}, "reverse_barrier_eV": {"HSE06": 2.01, "HISS": 2.18, "r²SCAN": 1.96, "r²SCAN+rVV10": 1.96, "RPBE": 1.87}, "reaction_energy_eV": {"HSE06": 0.36, "HISS": 0.38, "r²SCAN": 0.38, "r²SCAN+rVV10": 0.38, "RPBE": 0.38}, "eV over the neutral passivated site alone and H₂ in the gas": {"start": {"HSE06": 0.33, "HISS": 0.28, "r²SCAN": 0.26, "r²SCAN+rVV10": 0.16, "RPBE": 0.57}, "top": {"HSE06": 2.7, "HISS": 2.83, "r²SCAN": 2.6, "r²SCAN+rVV10": 2.5, "RPBE": 2.82}, "end": {"HSE06": 0.69, "HISS": 0.65, "r²SCAN": 0.64, "r²SCAN+rVV10": 0.54, "RPBE": 0.95}}, "agreement_of_the_functionals": {"spread_of_the_barrier": "0.30 eV, or 13% of HSE06's barrier", "all_give_the_reaction_energy_one_sign": true}, "paths": {"HSE06": {"distance_along_it_angstrom": [0.0, 1.18, 2.69, 4.45, 6.04, 7.52, 9.49], "uncorrected_energy_eV": [0.0, 0.03, 0.1, 0.27, 0.7, 2.37, 0.36], "lengths_angstrom": {"Si7–H209": [1.48, 1.48, 1.47, 1.46, 1.48, 1.68, 2.46], "Si7–H210": [4.74, 3.74, 3.08, 2.89, 2.72, 1.7, 1.48], "H209–H211": [3.12, 3.36, 2.47, 2.13, 1.77, 1.15, 0.75], "H210–H211": [0.74, 0.74, 0.74, 0.74, 0.74, 0.98, 2.35]}}, "r²SCAN": {"distance_along_it_angstrom": [0.0, 1.16, 2.5, 4.26, 5.64, 7.33, 9.34], "uncorrected_energy_eV": [0.0, 0.04, 0.11, 0.27, 0.56, 2.34, 0.38], "lengths_angstrom": {"Si7–H209": [1.48, 1.48, 1.47, 1.46, 1.47, 1.68, 2.45], "Si7–H210": [4.74, 3.79, 3.14, 2.92, 2.78, 1.7, 1.48], "H209–H211": [3.12, 3.31, 2.55, 2.16, 1.82, 1.14, 0.74], "H210–H211": [0.74, 0.74, 0.74, 0.74, 0.74, 0.98, 2.42]}}}, "hydrogen's_vibrations_in_r²SCAN": {"moving_atoms_with_all_others_held": ["H209", "H210", "H211"], "harmonic_modes_per_cm": {"start": [170, 252, 351, 397, 565, 576, 658, 2202, 4485], "top": ["1517i", 371, 458, 603, 1099, 1164, 1542, 1883, 2041], "end": [218, 300, 410, 574, 621, 716, 787, 2204, 4368]}, "zero_point_energy_to_add_eV": {"barrier": {"H": -0.031, "D": -0.022}, "reverse_barrier": {"H": -0.064, "D": -0.046}, "reaction_energy": {"H": 0.034, "D": 0.024}}}, "rates": {"about": "Estimates as (kT/h) exp(−barrier/kT), with any zero-point term above, and with no entropy or tunnelling. They are for atoms that already lie as at that end, so the supply of a reactant isn't in them. A barrier under 0.15 eV has none, nor has a path with no top between its ends, or an end that is held or that lies over a dip. The isotope ratio is from the harmonic partition functions of the modes above. An error of 0.1 eV is a factor of 18 at 125 °C, and of 6 at 400 °C.", "forward at 125 °C": {"log10_per_second": {"HSE06": -16.7, "HISS": -19.0, "r²SCAN": -16.3, "r²SCAN+rVV10": -16.2, "RPBE": -15.2}, "spread_in_decades": 3.8, "rate_over_that_with_D_for_every_moving_H": 2.5}, "forward at 400 °C": {"log10_per_second": {"HSE06": -4.4, "HISS": -5.7, "r²SCAN": -4.1, "r²SCAN+rVV10": -4.1, "RPBE": -3.5}, "spread_in_decades": 2.2, "rate_over_that_with_D_for_every_moving_H": 2.2}, "reverse at 125 °C": {"log10_per_second": {"HSE06": -11.7, "HISS": -13.9, "r²SCAN": -11.1, "r²SCAN+rVV10": -11.1, "RPBE": -9.9}, "spread_in_decades": 4.0, "rate_over_that_with_D_for_every_moving_H": 2.8}, "reverse at 400 °C": {"log10_per_second": {"HSE06": -1.4, "HISS": -2.7, "r²SCAN": -1.0, "r²SCAN+rVV10": -1.0, "RPBE": -0.4}, "spread_in_decades": 2.3, "rate_over_that_with_D_for_every_moving_H": 2.3}}, "electrons_in_HSE06": {"gap of Si₀.₅Ge₀.₅, eV": 0.74, "start": {"iao_charges": {"H209": -0.07, "H210": -0.02, "H211": 0.02, "Si7": 0.11}}, "top": {"iao_charges": {"H209": -0.19, "H210": -0.07, "H211": 0.18, "Si7": 0.32}}, "end": {"iao_charges": {"H209": -0.04, "H210": -0.08, "H211": 0.07, "Si7": 0.14}}}, "ends_in_HSE06": {"start": [{"atom": "H209", "bonds_angstrom": {"Si7": 1.479}}, {"atom": "H210", "bonds_angstrom": {"H211": 0.738}}, {"atom": "H211", "bonds_angstrom": {"H210": 0.738}}, {"atom": "Si7", "bonds_angstrom": {"H209": 1.479, "Si16": 2.369, "Ge15": 2.391, "Si8": 2.407}, "bond_angles_degrees": [104.7, 106.0, 107.3, 110.3, 112.0, 116.1]}], "end": [{"atom": "H209", "bonds_angstrom": {"H211": 0.745}}, {"atom": "H210", "bonds_angstrom": {"Si7": 1.479}}, {"atom": "H211", "bonds_angstrom": {"H209": 0.745}}, {"atom": "Si7", "bonds_angstrom": {"H210": 1.479, "Ge15": 2.359, "Si16": 2.376, "Si8": 2.415}, "bond_angles_degrees": [103.9, 107.0, 108.9, 109.5, 110.8, 116.3]}]}, "near_atoms_in_HSE06_angstrom": {"start": {"H211": [1.45, 1.19, -1.88], "H210": [1.78, 1.32, -2.53], "H209": [-0.57, -0.01, 0.17], "Si7": [-0.27, 0.23, 1.6], "O186": [-0.74, -1.91, -1.38], "O146": [1.85, -1.29, -1.47], "O185": [1.6, 2.49, 0.03], "Si8": [1.37, 1.99, 1.6], "Si128": [-2.33, -1.82, -1.1], "Si116": [0.63, -2.1, -2.2], "O175": [-2.59, -1.89, 0.5], "Si16": [0.52, -1.63, 2.83], "O167": [-2.95, -0.43, -1.68], "Ge15": [-2.17, 1.1, 2.77], "O170": [-1.45, 2.88, -1.78], "Si139": [3.13, -1.78, -0.62], "O159": [-0.5, 1.07, -3.61], "O156": [2.58, -2.83, 0.46], "O160": [3.95, -0.58, 0.11], "O194": [0.4, -1.45, -3.67], "Si6": [1.65, -3.36, 1.69], "Ge11": [3.24, 1.1, 2.81], "Si129": [2.69, 3.52, -0.61], "Si118": [0.22, -0.07, -4.51], "Ge24": [1.92, -0.34, 4.26], "O199": [3.69, 2.74, -1.62], "Si3": [4.79, -0.05, 1.42], "Si23": [-0.92, 2.42, 4.32], "O176": [1.66, 0.5, -4.92], "O195": [3.88, 1.42, -3.93], "Si112": [4.7, 2.19, -2.76], "Si121": [3.19, 0.82, -5.24]}, "top, those over 0.1 Å from the start": {"H211": [0.0, 0.0, 0.0], "H210": [-0.85, 0.48, 0.1], "H209": [0.97, -0.37, 0.5], "Si7": [-0.14, 0.23, 1.62], "O186": [-0.66, -1.83, -1.34], "O146": [1.95, -1.28, -1.63], "O159": [-0.4, 1.08, -3.53], "O156": [2.5, -2.76, 0.41], "O199": [3.62, 2.65, -1.66]}, "end, those over 0.1 Å from the start": {"H211": [1.62, 0.07, -0.1], "H210": [-0.71, 0.09, 0.24], "H209": [1.77, -0.18, 0.59], "Si7": [-0.38, 0.3, 1.67], "O186": [-0.62, -1.88, -1.34], "O146": [2.03, -1.35, -1.71], "Si128": [-2.22, -1.83, -1.1], "Ge15": [-2.24, 1.16, 2.84], "O159": [-0.4, 1.06, -3.53], "O156": [2.47, -2.72, 0.42], "O160": [4.08, -0.63, 0.02], "O199": [3.59, 2.57, -1.6]}}, "run_times": ["r²SCAN relaxation in our DFT code (208 atoms): 57 s on 16 vCPUs (AMD EPYC).", "r²SCAN single point with a search for lower states in our DFT code, 4 runs (208 to 210 atoms): 113 to 227 s each on 16 vCPUs (AMD EPYC, Intel Xeon).", "sketches of the reaction's routes from a model of springs: 4 s on 2 vCPUs (AMD EPYC).", "searches for saddles and their ends with a learned potential, and not DFT (210 atoms): 14 s on one shared H100.", "r²SCAN single point in our DFT code, 2 runs (210 atoms): 44 to 48 s each on 16 vCPUs (Intel Xeon).", "r²SCAN relaxation of a reaction's end in our DFT code, 2 runs (210 atoms): 97 to 144 s each on 16 vCPUs (AMD EPYC, Intel Xeon).", "r²SCAN elastic band in our DFT code (210 atoms): 1,354 s on 16 vCPUs (Intel Xeon).", "HSE06 relaxation in our DFT code (208 atoms): 292 s on 16 vCPUs (AMD EPYC).", "HSE06 single point with a search for lower states in our DFT code (208 atoms): 31 s on one H200.", "HSE06 relaxation of a reaction's end in our DFT code, 2 runs (210 atoms): 331 to 511 s each on 16 vCPUs (AMD EPYC 9R45, Intel Xeon).", "HSE06 elastic band in our DFT code (210 atoms): 3,368 s on 32 vCPUs (AMD EPYC 9755).", "HSE06 single point with a search for lower states in our DFT code, 3 runs (210 atoms): 34 s each on one H100.", "HISS single point with a search for lower states in our DFT code, 4 runs (208 to 210 atoms): 47 to 64 s each on one H100.", "RPBE single point with a search for lower states in our DFT code, 4 runs (208 to 210 atoms): 84 to 271 s each on 16 vCPUs (AMD EPYC, Intel Xeon, Intel Xeon 6975P-C).", "r²SCAN+rVV10 single point with a search for lower states in our DFT code, 4 runs (208 to 210 atoms): 103 to 327 s each on 16 vCPUs (AMD EPYC, Intel Xeon).", "r²SCAN displacements of hydrogen in our DFT code, 3 runs (210 atoms): 693 to 892 s each on 16 vCPUs (Intel Xeon)."]}